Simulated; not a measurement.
{"formula": "K2Hg3V2O8(OH)2", "space_group": "C2/m", "property": "Bader charges", "method": {"name": "r²SCAN, with Bader's analysis of the density", "program": "our DFT code", "known_error": "In our tests on over 100 crystals, our DFT code's and VASP's mean charges of an element differed by 0.01 e in the median, and by about 0.3 e at most, in perchlorates, where our DFT code's match a calculation with all the electrons."}, "notes": ["Sites are numbered by element in the order of the structure's list, and are given only where an element's atoms differ by 0.05 e or more.", "A Bader charge is not an oxidation state: in a salt it's usually smaller, and in an alloy it also counts how the atoms share the space.", "Our own script averages the atoms' charges, and gives any maximum of the density on a bond between two like atoms of a non-metal or metalloid to those atoms.", "The values leave out spin–orbit coupling.", "The remaining notes are on the crystal's structure and ground state.", "In our tests on thirteen oxides of pentavalent V, the gap in r²SCAN was from 13% narrower than the measured one to 30% wider, and more often wider."], "structure": {"cell": {"a": 14.53, "b": 7, "c": 5.721, "beta": 97.01}, "sites": [["K", "4i", 0.2399, 0, 0.3243], ["Hg", "2a", 0, 0, 0], ["Hg", "4h", 0, 0.2845, 0.5], ["V", "4i", 0.3657, 0, 0.8604], ["O", "4i", 0.0722, 0, 0.7234], ["O", "4i", 0.2506, 0, 0.8544], ["O", "4i", 0.4111, 0, 0.1433], ["O", "8j", 0.1088, 0.29, 0.2943], ["H", "4i", 0.1397, 0, 0.7809]], "relaxed_in": "r²SCAN", "starting_structure": "a calculated one from the Open Quantum Materials Database"}, "values": {"mean_charges_e": {"K": 0.88, "Hg": 1.09, "V": 2.24, "O": -1.08, "H": 0.64}, "charges_of_unlike_sites_e": {"Hg1": 1.03, "Hg2": 1.12, "O1": -1.11, "O2": -1.06, "O3": -1.04, "O4": -1.09}, "mean_basin_volumes_Å3": {"K": 20.9, "Hg": 19.9, "V": 7.6, "O": 16.9, "H": 1.6}}, "ground_state": {"method": "r²SCAN", "program": "our DFT code", "energy_above_hull_meV_per_atom": 27, "magnetic_order": "none"}, "run_times": {"this_property": ["Our DFT code, r²SCAN single point with Bader charges (19 atoms, 144 k-points): 18 s on 16 vCPUs (Intel Xeon)."]}}